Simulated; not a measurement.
{"formula": "Rb2CoCl4", "space_group": "Pnma", "property": "electric field gradients and quadrupole couplings", "method": {"name": "r²SCAN+U+rVV10 (U = 2.3 eV on Co)", "program": "dft", "known_error": "In our tests on 74 crystals, none a known magnet or with a U, 83 quadrupole couplings lay typically 10% from the measured ones, but small ones can be far off, and in four salts with nearly degenerate d orbitals Fe's Mössbauer splittings were mostly 1.6 to 3 times too large."}, "notes": ["The gradients are for atoms at rest. Vzz is the tensor's principal value of largest size. A coupling is the size of eQVzz/h, for the isotope's tabulated quadrupole moment Q (Stone, IAEA, INDC(NDS)-0833, 2021). A site's number counts its element's sites in the structure's order.", "The gradients are those of the magnetic state, whose order, uneven filling of the orbitals or slight distortion can give a site a gradient or an asymmetry that the structure's symmetry forbids. Where it makes a site's atoms differ, the largest is given. An NQR line leaves out the hyperfine field of that order, which would split it.", "The remaining notes are on the crystal's structure and ground state.", "In our tests on five chlorides and bromides, the gap in r²SCAN with a U was up to 1.5 eV too narrow.", "r²SCAN+U+rVV10 can choose the wrong magnetic order, or give one to a crystal that really has none."], "caution": "Some of these results are doubtful; see the notes after them.", "structure": {"cell": {"a": 9.249, "b": 7.089, "c": 12.511}, "sites": [["Rb", "4c", 0.019, 0.25, 0.1742], ["Rb", "4c", 0.3724, 0.25, 0.9132], ["Co", "4c", 0.2747, 0.25, 0.5755], ["Cl", "4c", 0.1839, 0.25, 0.4068], ["Cl", "4c", 0.5186, 0.25, 0.5914], ["Cl", "8d", 0.1767, -0.0064, 0.6539]], "relaxed_in": "r²SCAN+U+rVV10 (U = 2.3 eV on Co)", "starting_structure": "a measured one from the Crystallography Open Database"}, "values": {"sites": {"Rb1": {"Vzz_1e21_V_per_m2": 2.62, "asymmetry": 0.95, "isotope": "87Rb", "quadrupole_coupling_size_MHz": 8.47, "highest_NQR_line_MHz": 4.83}, "Rb2": {"Vzz_1e21_V_per_m2": 1.65, "asymmetry": 0.67, "isotope": "87Rb", "quadrupole_coupling_size_MHz": 5.34, "highest_NQR_line_MHz": 2.86}, "Co": {"Vzz_1e21_V_per_m2": -0.92, "asymmetry": 0.96, "isotope": "59Co", "quadrupole_coupling_size_MHz": 9.31, "highest_NQR_line_MHz": 1.8}, "Cl1": {"Vzz_1e21_V_per_m2": 8.03, "asymmetry": 0.07, "Vzz_axis": "towards a neighbouring Co", "isotope": "35Cl", "quadrupole_coupling_size_MHz": 15.9, "highest_NQR_line_MHz": 7.94}, "Cl2": {"Vzz_1e21_V_per_m2": 8.67, "asymmetry": 0.03, "Vzz_axis": "along a (towards a neighbouring Co)", "isotope": "35Cl", "quadrupole_coupling_size_MHz": 17.1, "highest_NQR_line_MHz": 8.57}, "Cl3": {"Vzz_1e21_V_per_m2": 7.77, "asymmetry": 0.13, "Vzz_axis": "towards a neighbouring Co", "isotope": "35Cl", "quadrupole_coupling_size_MHz": 15.3, "highest_NQR_line_MHz": 7.69}}}, "ground_state": {"method": "r²SCAN+U+rVV10", "program": "dft", "energy_above_hull_meV_per_atom": 1, "magnetic_order": "ferrimagnetic", "kind_of_order_is_decided_in_this_method": false}, "notes_on_the_results": {"notes": ["By Löwdin's projections, Cl1's p orbital along the axis of Vzz holds 1.81 electrons, and the two across it 1.95 each on average; Cl2's p orbital along the axis of Vzz holds 1.81 electrons, and the two across it 1.95 each on average; Cl3's p orbital along the axis of Vzz holds 1.81 electrons, and the two across it 1.94 each on average. These counts move charge from anions to cations, so they compare only between sites with like neighbours, and to about 0.03 electron. In our tests an imbalance of under 0.2 electron followed the gradient poorly.", "Where the asymmetry is near 1, Vzz's sign and axis say little.", "The remaining notes are on the crystal's structure and ground state.", "An atom of Co has a shortest bond of 2.26 Å, against 2.08 in the starting structure.", "The magnetic order is undecided, since the lowest states are too close to rank with confidence.", "The gap depends on the order: in r²SCAN+U+rVV10 and on the same k-points, another state, with opposed spins and no net moment, has a gap that is 0.07 eV wider.", "The electrons with a U may settle in several states, and this is the lowest that a search found in this cell."]}, "run_times": {"this_property": ["r²SCAN+U+rVV10 single point with electric field gradients (28 atoms, 48 k-points, spin-polarised): 97 s on 16 vCPUs (AMD EPYC).", "r²SCAN+U+rVV10 single point (28 atoms, 48 k-points, spin-polarised): 2.2 min on 16 vCPUs (AMD EPYC).", "Together these used 61 vCPU-minutes."]}}